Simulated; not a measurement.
{"formula": "La2Pt2Zn3", "space_group": "C2/m", "property": "relaxed structure and formation energy", "method": {"name": "r²SCAN", "program": "our DFT code", "known_error": "On alloys and other crystals with few anions or none in our tests, it missed measured formation enthalpies by 0.05 eV per atom and volumes by 1.5% on average. Its competing phases and elements may have used any of our builds. Put on one zero, their energies agreed within 0.13 meV per atom in nine of ten, but about one magnetic run in fifty ended in another state."}, "notes": ["A learned potential took the relaxation's first steps, and DFT finished it. No distortion of lower symmetry was looked for, except any that an order of spins or orbitals brings, so the crystal may be unstable against one.", "The values with spin–orbit coupling rest on a further run, with no atom moved. All the others leave it out. In our tests on six compounds, our DFT code and VASP differed by 0.01 eV per atom on average in the coupling's effect on the formation energy.", "The hull is built from a list of measured and predicted phases of these elements, in the same method. Most of those were relaxed by a learned potential and then loosely by DFT, which in a few left the potential's cell as it was.", "In our tests the cohesive energies of 22 transition metals missed by 0.4 eV per atom on average, and a compound carries its elements' errors in proportion.", "The states at the Fermi level are averaged over about 0.1 eV.", "A label such as Zn1 counts that element's sites, in the structure's order.", "The formation energy is relative to double hcp La, fcc Pt and hcp Zn.", "Our list of phases has no other structure of this formula, so none was compared."], "structure": {"cell": {"a": 10.38, "b": 4.213, "c": 7.319, "beta": 114.61}, "sites": [["La", "4i", 0.359, 0, 0.2406], ["Pt", "4i", 0.3614, 0, 0.8003], ["Zn", "2a", 0, 0, 0], ["Zn", "4i", 0.1393, 0, 0.434]], "relaxed_in": "r²SCAN", "before_relaxation": {"source": "a calculated one from the Alexandria database", "space_group": "C2/m", "cell": {"a": 10.293, "b": 4.273, "c": 7.32, "beta": 113.45}, "sites": [["La", "4i", 0.3576, 0, 0.2376], ["Pt", "4i", 0.3604, 0, 0.7981], ["Zn", "2a", 0, 0, 0], ["Zn", "4i", 0.1329, 0, 0.435]]}}, "values": {"formation_energy_eV_per_atom": -0.818, "energy_above_hull_meV_per_atom": 45, "cohesive_energy_eV_per_atom": 4.2, "band_gap_eV": 0.0, "states_at_fermi_level_per_eV_per_atom": 0.45, "unenhanced_sommerfeld_coefficient_mJ_per_K2_per_mol_of_atoms": 1.05, "density_g_per_cm3": 9.86, "volume_Å3_per_atom": 20.79, "magnetic_order": "none", "formation_energy_with_spin_orbit_eV_per_atom": -0.804, "band_gap_with_spin_orbit_eV": 0.0, "states_at_fermi_level_with_spin_orbit_per_eV_per_atom": 0.45, "dimensions_of_bonding": 3, "is_polar": false, "nearest_neighbours_Å": {"Pt–Zn": 2.63, "La–Pt": 3.03}, "neighbours": {"La": "4 Pt (2 at 3.03, 1 at 3.04 and 1 at 3.23 Å), 8 Zn at 3.15 to 3.44 Å and 3 La (1 at 3.71 and 2 at 3.91 Å)", "Pt": "5 Zn (2 at 2.63 and 3 at 2.71 Å), 4 La (2 at 3.03, 1 at 3.04 and 1 at 3.23 Å) and 1 Pt at 3.13 Å", "Zn1": "4 Pt at 2.63 Å, 2 Zn at 2.89 Å and 6 La (2 at 3.39 and 4 at 3.44 Å) [distorted icosahedron]", "Zn2": "3 Pt at 2.71 Å, 3 Zn (1 at 2.89 and 2 at 2.97 Å) and 5 La (1 at 3.15, 2 at 3.17 and 2 at 3.39 Å)"}, "lowest_mixture_of_other_formulas": [{"formula": "LaPtZn", "space_group": "Pnma", "share_of_atoms": 0.765, "formation_energy_eV_per_atom": -0.972, "structure_is_by_analogy": true}, {"formula": "La3Zn22", "space_group": "I4_1/amd", "share_of_atoms": 0.128, "formation_energy_eV_per_atom": -0.314, "structure_is_from": "the Materials Project"}, {"formula": "LaPt2Zn4", "space_group": "P4_2/mnm", "share_of_atoms": 0.107, "formation_energy_eV_per_atom": -0.74, "structure_is_from": "Alexandria"}], "energy_above_that_mixture_meV_per_atom": 45}, "notes_on_the_results": {"notes": ["The relaxed crystal is itself among the listed phases, one from Alexandria.", "No lower state came from starting with parallel or opposed spins."]}, "run_times": {"relaxation_and_ground_state": ["The learned potential PET-MAD, first guess at the structure, which DFT may not use (7 atoms): 12 s on 4 vCPUs (AMD EPYC).", "Our DFT code, r²SCAN single point, 7 runs (7 atoms): from 12 s (240 k-points, light settings) to 22 s (240 k-points, spin-polarised, light settings) on 4 vCPUs (AMD EPYC), summing to 2.0 min.", "Our DFT code, r²SCAN single point, 5 runs: from 10 s (7 atoms, 672 k-points) to 27 s (14 atoms, 144 k-points, spin-polarised, light settings) on 16 vCPUs (AMD EPYC), summing to 91 s.", "Our DFT code, r²SCAN relaxation (7 atoms, 288 k-points, 7 steps): 14 s on 16 vCPUs (AMD EPYC).", "Our DFT code, r²SCAN single point with band energies (7 atoms, 384 k-points, bands at 424 k-points): 10 s on 16 vCPUs (AMD EPYC).", "Our DFT code, r²SCAN single point with density of states (7 atoms, 135 k-points, 1,080-point k-mesh for the density of states): 7 s on 16 vCPUs (AMD EPYC).", "Our DFT code, r²SCAN+SOC single point with density of states (7 atoms, 135 k-points, 1,080-point k-mesh for the density of states): 31 s on 16 vCPUs (AMD EPYC).", "Together these used 50 vCPU-minutes."]}}